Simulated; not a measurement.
{"material": "amorphous Al₀.₇Ta₀.₃O₁.₃₁N₀.₃₃ on GaN", "family": "amorphous insulators on GaN and silicon carbide", "design": {"channel": "GaN", "host": "Al", "guest": "Ta", "share": 0.3, "nitrogen": 0.2}, "what": "one cell of amorphous Al₀.₇Ta₀.₃O₁.₃₁N₀.₃₃", "formula": "Al31Ta13N14O58", "method": "Quenched from the melt with the learned potential PET-MAD, which also gave the vibrations, and relaxed with its cell in r²SCAN (our DFT code). The gap with vibrations is from one snapshot, so its difference from the gap at rest is noisy. A gap is at Γ. It passes over one filled level for every 20 anions, and up to as many empty ones that are spread over fewer than ten atoms. The optical permittivity is from r²SCAN in VASP.", "check_against_measurements": {"summary": "Barriers for holes were compared with 18 photoemission values from three groups, mostly of simple oxides on GaN. A change of insulator within one group's values was 0.63 eV off, against 1.03 eV for predicting no change, but among the metal oxides alone it was hardly better than predicting no change. Barriers for electrons failed the same check (1.6 eV off, no better than no change), and oxynitrides, the interface's own dipole and the other properties are unchecked.", "properties": {"barrier for holes": {"bar": "missed, with an error in a change of 0.63 eV, where 0.5 was allowed and predicting no change gives 1.03", "least_change_taken_as_resolved": "0.65 eV"}}, "failed": {"barrier for electrons": "an error in a change of 1.63 eV, against a bar of 0.50 and 1.60 for predicting no change"}}, "known_limit": "Against 12 measured cases on GaN and SiC, ten of this method's conduction edges were within about 0.8 eV, as often high as low. MgO's was about 3 eV too low, and that of an oxide of Al and Ti 1.5 eV too high. So a change in the barrier for electrons between insulators was no better than predicting none.", "caveats": ["By our own rule, a cell is partly crystallised if its cations' strongest Bragg peak is over half a perfect crystal's. Glassy ones have 0.15 to 0.4 of it, and some lie between.", "The hybrid's gaps of these glasses can miss those of real films by about 2 eV either way. Silica's is 9.9 eV against a measured 8.9 (Afanas'ev and Stesmans, 2000), and MgO's barriers on GaN are 2.3 eV for holes and 0.1 for electrons, against a measured 1.2 and 2.8 (Supardan and colleagues, 2019)."], "quench_ps": 14.1, "partly_crystallised": false, "gap_ev": {"r2scan": 3.568, "hse06": 4.513, "dielectric_dependent_pbe0": 5.507, "dielectric_dependent_pbe0_with_vibrations": 5.428}, "cations": {"Al": {"anions_around": 4.355, "median_bond_angstrom": 1.814}, "Ta": {"anions_around": 5.538, "median_bond_angstrom": 1.999}}, "largest_force_left_ev_angstrom": 0.04, "structure_from_learned_potential": {"lattice_angstrom": [[11.3, 0.0, 0.0], [0.0, 11.3, 0.0], [0.0, 0.0, 11.3]], "sites_fractional": [["O", 0.1599, 0.0652, 0.0177], ["N", 0.8581, 0.5049, 0.2867], ["O", 0.5213, 0.1947, 0.1448], ["O", 0.033, 0.2528, 0.9099], ["Al", 0.8405, 0.8018, 0.5225], ["O", 0.819, 0.5001, 0.6236], ["N", 0.1507, 0.6673, 0.638], ["Al", 0.0268, 0.1767, 0.7614], ["Ta", 0.1332, 0.9217, 0.8922], ["Al", 0.6688, 0.8647, 0.3315], ["O", 0.7444, 0.2292, 0.5236], ["Al", 0.985, 0.9426, 0.398], ["Al", 0.2142, 0.0991, 0.4137], ["O", 0.0382, 0.792, 0.8649], ["Al", 0.2902, 0.2677, 0.7325], ["O", 0.7561, 0.7451, 0.6424], ["Al", 0.5005, 0.3444, 0.1781], ["Ta", 0.7988, 0.3752, 0.2085], ["Al", 0.42, 0.2056, 0.9992], ["Al", 0.736, 0.8884, 0.0979], ["O", 0.6912, 0.4716, 0.4408], ["O", 0.5096, 0.328, 0.4608], ["O", 0.8084, 0.373, 0.8233], ["O", 0.8217, 0.8687, 0.3754], ["Al", 0.8469, 0.5018, 0.4584], ["Al", 0.8885, 0.7789, 0.8878], ["O", 0.5413, 0.8178, 0.6868], ["N", 0.4946, 0.5889, 0.5464], ["O", 0.8095, 0.8872, 0.8167], ["O", 0.1722, 0.7131, 0.3851], ["O", 0.9917, 0.8401, 0.5232], ["Al", 0.4851, 0.7543, 0.5491], ["O", 0.434, 0.5933, 0.9675], ["Ta", 0.2707, 0.4464, 0.1749], ["Ta", 0.8356, 0.323, 0.6433], ["N", 0.2948, 0.8284, 0.9128], ["Ta", 0.2985, 0.679, 0.9957], ["Al", 0.8892, 0.2979, 0.9408], ["N", 0.5532, 0.9791, 0.2665], ["O", 0.6641, 0.0291, 0.7796], ["O", 0.3773, 0.6657, 0.7403], ["N", 0.9378, 0.2533, 0.2177], ["O", 0.121, 0.8603, 0.0677], ["O", 0.138, 0.9672, 0.4457], ["O", 0.7905, 0.1734, 0.9209], ["Al", 0.8166, 0.0901, 0.5467], ["Ta", 0.5565, 0.2223, 0.5744], ["O", 0.5427, 0.1848, 0.9037], ["O", 0.6552, 0.6068, 0.0425], ["O", 0.4087, 0.4448, 0.778], ["N", 0.1738, 0.3109, 0.1211], ["O", 0.0044, 0.0331, 0.8417], ["Ta", 0.4436, 0.9331, 0.1344], ["Al", 0.8394, 0.6714, 0.287], ["O", 0.7709, 0.0252, 0.1736], ["O", 0.2016, 0.9279, 0.7332], ["Ta", 0.536, 0.4948, 0.4091], ["N", 0.8786, 0.148, 0.6886], ["O", 0.9979, 0.3345, 0.7018], ["O", 0.5569, 0.8405, 0.4407], ["O", 0.2895, 0.2328, 0.8904], ["Al", 0.1217, 0.6208, 0.2699], ["Al", 0.5791, 0.6759, 0.1611], ["O", 0.4023, 0.4144, 0.2831], ["Al", 0.1636, 0.2192, 0.9877], ["O", 0.9415, 0.3717, 0.4979], ["O", 0.2183, 0.4052, 0.6546], ["N", 0.3975, 0.3651, 0.0536], ["N", 0.8355, 0.4154, 0.0419], ["O", 0.851, 0.6608, 0.4451], ["O", 0.8345, 0.6338, 0.8546], ["O", 0.7729, 0.9458, 0.5793], ["O", 0.412, 0.0453, 0.0142], ["O", 0.6324, 0.4123, 0.2061], ["Al", 0.6886, 0.8866, 0.7007], ["Al", 0.4814, 0.9878, 0.4241], ["Al", 0.5505, 0.0279, 0.8908], ["Al", 0.7631, 0.6115, 0.7098], ["N", 0.1421, 0.4566, 0.2979], ["O", 0.6067, 0.3964, 0.9307], ["Al", 0.8274, 0.049, 0.8145], ["Ta", 0.3607, 0.8569, 0.7444], ["O", 0.6106, 0.9381, 0.0155], ["Al", 0.6338, 0.1107, 0.2088], ["O", 0.9052, 0.0789, 0.4145], ["Al", 0.1559, 0.9984, 0.1637], ["O", 0.6328, 0.5667, 0.7801], ["O", 0.5779, 0.0704, 0.5142], ["O", 0.7263, 0.2119, 0.2803], ["Al", 0.6667, 0.265, 0.8558], ["Ta", 0.2365, 0.5638, 0.7265], ["O", 0.4182, 0.2189, 0.6625], ["Al", 0.0969, 0.3198, 0.5781], ["O", 0.1627, 0.125, 0.2639], ["N", 0.2308, 0.6143, 0.1417], ["Ta", 0.0916, 0.2897, 0.2742], ["O", 0.4555, 0.7668, 0.1118], ["O", 0.0089, 0.9507, 0.2375], ["O", 0.4355, 0.9904, 0.7922], ["O", 0.6513, 0.2944, 0.7021], ["Al", 0.9911, 0.828, 0.1398], ["O", 0.871, 0.8308, 0.038], ["O", 0.9863, 0.6992, 0.2251], ["O", 0.1456, 0.2431, 0.4463], ["Al", 0.4553, 0.445, 0.9285], ["Al", 0.8584, 0.1222, 0.2699], ["Al", 0.4957, 0.5596, 0.7075], ["O", 0.1605, 0.192, 0.6803], ["O", 0.361, 0.0765, 0.4253], ["O", 0.5299, 0.6122, 0.2912], ["Ta", 0.172, 0.7987, 0.5239], ["O", 0.2001, 0.5833, 0.8894], ["N", 0.3383, 0.831, 0.5628], ["N", 0.7085, 0.7644, 0.2097], ["O", 0.2984, 0.9408, 0.2042], ["Ta", 0.7344, 0.5117, 0.9408]]}, "structure_after_r2scan": {"lattice_angstrom": [[11.24, 0.351, -0.232], [0.351, 11.318, -0.089], [-0.232, -0.089, 11.373]], "sites_fractional": [["O", 0.1488, 0.0564, 0.0226], ["N", 0.8614, 0.5046, 0.2844], ["O", 0.5259, 0.204, 0.1381], ["O", 0.0312, 0.2424, 0.9037], ["Al", 0.8451, 0.7995, 0.525], ["O", 0.8074, 0.4995, 0.6177], ["N", 0.164, 0.6608, 0.6341], ["Al", 0.0207, 0.1658, 0.7529], ["Ta", 0.1279, 0.9154, 0.9001], ["Al", 0.6694, 0.8656, 0.3315], ["O", 0.7334, 0.2463, 0.5212], ["Al", 0.9798, 0.9425, 0.4044], ["Al", 0.2119, 0.0932, 0.4224], ["O", 0.0376, 0.7862, 0.8737], ["Al", 0.2768, 0.2462, 0.7322], ["O", 0.7713, 0.7452, 0.6473], ["Al", 0.5092, 0.3556, 0.1614], ["Ta", 0.8047, 0.3762, 0.2035], ["Al", 0.4161, 0.2085, 0.9991], ["Al", 0.7331, 0.8858, 0.0989], ["O", 0.6882, 0.4664, 0.4253], ["O", 0.4908, 0.3526, 0.4806], ["O", 0.8089, 0.3758, 0.8188], ["O", 0.8235, 0.8654, 0.3765], ["Al", 0.8424, 0.4994, 0.455], ["Al", 0.8885, 0.7743, 0.8938], ["O", 0.5488, 0.8218, 0.6871], ["N", 0.503, 0.6046, 0.5445], ["O", 0.8077, 0.8884, 0.8233], ["O", 0.1851, 0.708, 0.3845], ["O", 0.9962, 0.8357, 0.5238], ["Al", 0.4887, 0.7696, 0.5483], ["O", 0.4418, 0.5947, 0.9753], ["Ta", 0.2704, 0.4402, 0.1688], ["Ta", 0.8286, 0.3239, 0.6434], ["N", 0.293, 0.8292, 0.9206], ["Ta", 0.304, 0.6833, 0.0068], ["Al", 0.8883, 0.2932, 0.9349], ["N", 0.5569, 0.9895, 0.2647], ["O", 0.6608, 0.0342, 0.7697], ["O", 0.3813, 0.6724, 0.7467], ["N", 0.9452, 0.247, 0.2185], ["O", 0.121, 0.8546, 0.0793], ["O", 0.1346, 0.9665, 0.4502], ["O", 0.7885, 0.1743, 0.9156], ["Al", 0.7905, 0.0926, 0.5404], ["Ta", 0.5454, 0.2332, 0.5786], ["O", 0.5378, 0.1812, 0.9052], ["O", 0.6631, 0.6134, 0.0388], ["O", 0.4181, 0.4596, 0.7681], ["N", 0.1833, 0.2966, 0.122], ["O", 0.9982, 0.0278, 0.8356], ["Ta", 0.4413, 0.9389, 0.1351], ["Al", 0.8428, 0.6715, 0.2885], ["O", 0.771, 0.0231, 0.1709], ["O", 0.1928, 0.9225, 0.7422], ["Ta", 0.531, 0.5058, 0.4079], ["N", 0.8667, 0.1461, 0.6834], ["O", 0.9925, 0.3228, 0.7001], ["O", 0.5583, 0.8519, 0.4407], ["O", 0.2816, 0.2235, 0.8888], ["Al", 0.1289, 0.6181, 0.2707], ["Al", 0.5817, 0.6742, 0.1587], ["O", 0.4141, 0.4177, 0.2722], ["Al", 0.1619, 0.2078, 0.9878], ["O", 0.9414, 0.3713, 0.4993], ["O", 0.2102, 0.3921, 0.6698], ["N", 0.3935, 0.3714, 0.0403], ["N", 0.8421, 0.4103, 0.0396], ["O", 0.8483, 0.6578, 0.4463], ["O", 0.8403, 0.6299, 0.8589], ["O", 0.7735, 0.9432, 0.5801], ["O", 0.3932, 0.0578, 0.0317], ["O", 0.6392, 0.4223, 0.1804], ["Al", 0.6937, 0.8861, 0.6989], ["Al", 0.4936, 0.0038, 0.4187], ["Al", 0.558, 0.0258, 0.8828], ["Al", 0.7683, 0.6124, 0.7125], ["N", 0.1497, 0.4536, 0.2929], ["O", 0.6086, 0.3985, 0.9281], ["Al", 0.8275, 0.0483, 0.8085], ["Ta", 0.356, 0.8547, 0.7513], ["O", 0.6056, 0.9387, 0.0124], ["Al", 0.6377, 0.1156, 0.2061], ["O", 0.89, 0.0776, 0.4169], ["Al", 0.1548, 0.993, 0.1689], ["O", 0.6398, 0.5717, 0.7797], ["O", 0.5965, 0.0871, 0.5027], ["O", 0.7321, 0.2182, 0.2702], ["Al", 0.6566, 0.2608, 0.8575], ["Ta", 0.2474, 0.5551, 0.7321], ["O", 0.4127, 0.2134, 0.6657], ["Al", 0.0881, 0.3159, 0.5775], ["O", 0.1659, 0.1173, 0.2697], ["N", 0.23, 0.6097, 0.1397], ["Ta", 0.0995, 0.2866, 0.2722], ["O", 0.454, 0.7695, 0.1096], ["O", 0.0032, 0.9561, 0.2423], ["O", 0.4299, 0.9847, 0.807], ["O", 0.6408, 0.2959, 0.7063], ["Al", 0.9911, 0.828, 0.1475], ["O", 0.8697, 0.8242, 0.0434], ["O", 0.9885, 0.7004, 0.2328], ["O", 0.1465, 0.2431, 0.447], ["Al", 0.4558, 0.4502, 0.9224], ["Al", 0.8655, 0.1188, 0.2656], ["Al", 0.5024, 0.5731, 0.7035], ["O", 0.1532, 0.1739, 0.6714], ["O", 0.3627, 0.0782, 0.4409], ["O", 0.5287, 0.6175, 0.287], ["Ta", 0.1753, 0.7918, 0.5245], ["O", 0.2125, 0.5873, 0.8896], ["N", 0.3352, 0.8334, 0.5721], ["N", 0.7069, 0.7648, 0.2096], ["O", 0.3024, 0.9349, 0.2115], ["Ta", 0.7377, 0.5121, 0.9377]]}, "run_times": ["r²SCAN and HSE06 on the channel's crystal in our DFT code (4 atoms): 11 s on 16 vCPUs (Intel Xeon).", "melt, quench and vibrations of the glass with PET-MAD, 6 runs (116 atoms): 1,038 to 3,293 s each on 4 vCPUs (AMD EPYC, Intel Xeon).", "r²SCAN relaxation of the glass in our DFT code, 6 runs (116 atoms): 190 to 523 s each on 16 vCPUs (Intel Xeon).", "levels of the glass in our DFT code, once with HSE06 and twice with dielectric-dependent PBE0, 6 runs (116 atoms): 250 to 415 s each on 16 vCPUs (Intel Xeon).", "melt and quench of the insulator on the channel with PET-MAD, 10 runs (300 atoms): 1,375 to 2,218 s each on 16 vCPUs (AMD EPYC).", "r²SCAN relaxation of the stack in our DFT code, 10 runs (390 atoms): 388 to 850 s each on 16 vCPUs (Intel Xeon)."]}